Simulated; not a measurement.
{"property": "core-level binding energies and their shifts (XPS)", "surface": "hydroxylated rutile SnO₂(110), with 4.7 terminal OH and 4.7 bridging OH per nm²", "species": "What this step leaves on the surface.", "step": "First ligand exchange, on hydroxylated rutile SnO₂(110), with 4.7 terminal OH and 4.7 bridging OH per nm²: SiH₃(NiPr₂) binds at O–H and loses NiPr₂ as HNiPr₂", "equation": "O–H* + SiH₃(NiPr₂) → O–SiH₃* + HNiPr₂", "notation": "A star marks what is bound to the surface. NiPr₂ is diisopropylamido.", "molecules": ["SiH₃(NiPr₂), (diisopropylamino)silane (DIPAS)", "HNiPr₂, diisopropylamine"], "structure_from": "r²SCAN+rVV10 in our DFT code relaxed it, after a search with a learned potential. In that functional the step's energy is -0.69 eV, where a negative one is downhill. That doesn't show that the step occurs, and the product may have lower forms.", "series": ["Core levels after a step on several surfaces: SiH₃(NiPr₂) binds at X–H and loses NiPr₂ as HNiPr₂, changing the surface"], "slab": "The slab was cut from the bulk crystal, with 4 trilayers, of which the lowest 2 are held. Water was split on it, at places that were sought with the learned potential PET-MAD and ranked in r²SCAN+rVV10. Its back has the same ending, which is held too. Here its cell has 108 O, 48 Sn, 26 H and Si in all, on 1.29 nm², which makes 0.78 of the added species per nm². Binding on this face changes with the number of layers. On the bare slab, split water is bound about 0.1 eV (6%) more weakly than with five or six.", "definition": "A binding energy is the energy that takes one electron out of that atom's core shell, with the other electrons relaxed and the nuclei held, as in the main line of an X-ray photoelectron spectrum (XPS). It counts from the clean face's vacuum level, with the substrate's own lines held where they are on the clean face, as spectra are aligned in practice. A measured spectrum counts from the sample's Fermi level, and so lies several eV lower, so it's the distances between the lines here, the substrate's included, that compare with one. A shift is this line less the other, so that a positive one is a higher binding energy. Its initial-state part is the change in the depth of the shell's Kohn–Sham level without a hole, and its final-state part is the rest, which is negative where the hole is better screened. Satellites, multiplets and vibrations are left out.", "method": "Plane-wave PAW DFT in VASP 6.6.1, in r²SCAN, HSE06 and PBEsol, all on that one structure, with a cutoff of 450 eV, real-space projectors, Gaussian smearing of 0.05 eV, the Γ point, and the Coulomb kernel cut off across the vacuum. The PAW files are O, Sn_d, H and Si_GW. Each energy is the difference of two self-consistent total energies, with and without the hole (ΔSCF). The hole is spherical and has no spin, and the rest of the core is frozen. The runs have no spin. The electron leaves the slab. Our own classical correction turns the thin slab, with a hole in every cell, into a thick solid with one hole. It treats the hole as a charge in a layered dielectric (after Komsa and Pasquarello, Phys. Rev. Lett. 110, 095505, 2013), whose permittivity is the slab's own answer to a field in r²SCAN. With a hole the bands' fillings are held, with few or no empty bands, so VASP's warnings of too few bands and of their order are expected. The energy is minimised until a step gains under 3 meV, or for at most 16 steps (twice, if those still gain over 30), in PBEsol from the ground state's orbitals, and then in each other functional from the last one's. That aims at the state which grows out of the ground state, though where the hole pulls an empty level down, electrons can drift into it. Charges are Bader's, from critic2, and count the hole's own. They're only a rough guide to a shift, since a hole makes its atom's basin swell, and the border between two atoms of one element moves easily. So a species' gain of Bader electrons overstates what the hole draws from the slab, most of all where its atom is bonded to the surface. A bond here is a distance within about 0.4 Å of the sum of two covalent radii. For H that is 0.3 Å, so a line's fragment may be named without an H that bridges to the surface.", "scale": "The calculation gives only differences, so each functional is made to match one measured line of each element, which no shift depends on: Si 2p3/2 at 107.1 eV in SiH4 gas (our estimate from the 107.3 eV that Ozaki et al., 2016 give for Si 2p, which we take for the doublet's centre); O 1s at 539.9 eV in H2O gas (as given by Ozaki et al., 2016); Sn 3d5/2 at 484.9 eV from the Fermi level in white tin (as given by the X-Ray Data Booklet), with HSE06 made to match r²SCAN on SnMe4 gas instead. ", "known_errors": "Our lab check was on OH, water and small molecules on oxides, half of them on TiO₂. r²SCAN missed 14 measured shifts between two lines of one element in one sample by 0.30 eV on average, or 11% of their mean size (HSE06 by 0.31 eV and PBEsol by 0.29 eV), and by 1.1 at most, and had the right sign in 14 of the 14 of 0.2 eV or more. It missed 4 distances between lines of unlike elements by 0.34 eV on average, or 0.16% (HSE06 by 0.26 eV and PBEsol by 0.53 eV), and by 0.5 at most. That met our own marks. It had no case like this one, with such a species on this sort of substrate, so these values' errors may be larger. The scale of Sn is set in a metallic crystal, and carries over to other materials less well. On such scales r²SCAN's binding energies of gases were off from measurements by -0.1 to +0.1 eV for Sn, -1.2 to -0.3 eV for Ti, -1.1 to -0.3 eV for Cr, +0.3 to +0.4 eV for Fe and +0.2 to +0.9 eV for Co (at most 0.3%), and no other element was tested. A distance between such a line and another element's has that error too, and shifts between like compounds should be surer. On the molecules by which we chose the PAW files, r²SCAN's shifts differed on average from those of all-electron PySCF, whose whole core relaxes, by 0.18 eV for Si (7%; 6 molecules; 0.11 eV in the final-state part alone), 0.03 eV for O (2%; 8 molecules; 0.05 eV in the final-state part alone) and 0.03 eV for Sn (1%; 5 molecules; 0.17 eV in the final-state part alone). In tests on a few insulators and semiconductors, a line moved by 0.03 eV on average and 0.16 at most with the holes twice as far apart, at the same coverage (21 holes, in PBEsol); by 0.03 eV on average and 0.10 at most with a thicker slab (9 holes, in PBEsol); by 0.01 eV on average and 0.08 at most with a finer k-mesh (15 holes, in PBEsol); by 0.03 eV on average and 0.13 at most with a cutoff of 600 eV and exact projectors (9 holes, in r²SCAN). Between our thin slabs of one compound, the distance of the substrate's own lines from each other varies by up to about 0.4 eV (0.7 in SrTiO₃). No shift of a surface species from a free molecule was checked against measurements, and such a one also has the error of the face's vacuum level. The lines are for this coverage, and include the field of the species in the other cells. In three PBEsol tests outside metals, a quarter of the coverage moved a line by 0.14 to 0.37 eV, or 14 to 27% of the species' change to the vacuum level. A line also depends on its structure: bonds 0.02 Å shorter moved one molecule's Hf 4f by 0.22 eV.", "doubts_on_the_structure": ["Each line's atom is described by its bonds in the structure that was used."], "substrate": {"about": "Its own lines are of a hole on one atom near the clean slab's middle, which is only 7 Å under its outermost atoms, moved by their initial-state shifts to the mean of that element's atoms there.", "binding_energy_eV": {"Sn 3d5/2": {"r²SCAN": 492.1, "HSE06": 492.29, "PBEsol": 491.76}, "O 1s": {"r²SCAN": 536.0, "HSE06": 536.03, "PBEsol": 535.94}}, "electronic_permittivity_in_the_slab's_middle_in_r²SCAN": 3.9, "change_of_the_vacuum_level_from_the_clean_face's_in_r²SCAN_eV": 0.09}, "lines": [{"line": "Si 2p3/2", "atom": "Si1", "which_is": "Si in SiH3, bonded to 3 H, and to O of the surface", "atoms_like_it_with_itself": 1, "bond_lengths_ang": {"H": [1.48, 1.48, 1.5], "surface O": [1.64]}, "height_over_the_clean_face's_outermost_heavy_atom_ang": 1.4, "binding_energy_eV": {"r²SCAN": 106.11, "HSE06": 106.16, "PBEsol": 105.95}, "shifts": [{"from": "free SiH3(NiPr2)'s Si bonded to 3 H and N", "eV": {"r²SCAN": -0.3, "HSE06": -0.28, "PBEsol": -0.43}, "initial-state_part_in_r²SCAN_eV": 0.47, "final-state_part_in_r²SCAN_eV": -0.77}], "in_r²SCAN": {"bader_charge_without_and_with_the_hole_e": [2.78, 2.22], "species'_gain_of_bader_electrons_with_the_hole": 0.28, "correction_for_the_hole's_images_already_included_eV": 3.33}}, {"line": "O 1s", "atom": "O2", "which_is": "surface O bonded to Sn, and to Si of the species", "atoms_like_it_with_itself": 1, "bond_lengths_ang": {"Sn": [2.01], "species Si": [1.64]}, "hydrogen_bonds": ["accepted from O, 1.80 Å from the H"], "height_over_the_clean_face's_outermost_heavy_atom_ang": 0.0, "binding_energy_eV": {"r²SCAN": 536.1, "HSE06": 536.06, "PBEsol": 536.06}, "shifts": [{"from": "the substrate's own line", "eV": {"r²SCAN": 0.09, "HSE06": 0.03, "PBEsol": 0.12}, "initial-state_part_in_r²SCAN_eV": -0.7, "final-state_part_in_r²SCAN_eV": 0.79}], "in_r²SCAN": {"bader_charge_without_and_with_the_hole_e": [-1.49, -0.87], "correction_for_the_hole's_images_already_included_eV": 3.13}}], "agreement_of_the_functionals": {"shifts_whose_sign_they_agree_on": 1, "shifts_whose_sign_they_disagree_on": 0, "other_shifts_within_0.1_eV_of_zero_in_one_or_more": 1, "their_mean_span": "0.12 eV, or 62% of the shifts' mean size"}, "clean_face's_top_atoms'_binding_energies_in_r²SCAN_eV": ["O bonded to H and Sn, 0.0 Å deep: 536.67", "O bonded to H and 2 Sn, 0.7 Å deep: 537.29", "O bonded to 3 Sn, 1.8 Å deep: 536.32", "O bonded to 3 Sn, 2.2 Å deep: 536.01", "O bonded to 3 Sn, 3.3 Å deep: 536.24"], "structure": {"about": "In Å, with z along the outward normal. The atoms with lines are numbered, and the rest of the species and the slab's nearest atoms follow.", "cell_ang": [[11.709, 0.0, 0.0], [4.018, 10.997, 0.0], [0.0, 0.0, 27.0]], "atoms": ["Si1 0.00 0.00 0.00", "O2 -0.14 0.85 -1.40", "H -0.06 -1.47 -0.19", "H -1.06 0.44 0.94", "H 1.32 0.34 0.60", "H -1.20 2.29 -1.62", "Sn 0.11 0.41 -3.35", "H 2.12 2.06 -0.88", "O -1.71 3.02 -2.05", "O 0.67 2.39 -3.58", "O -1.94 0.56 -3.57", "O 2.19 0.23 -3.17", "O -0.43 -1.60 -3.20", "O 2.14 -2.49 -2.06", "O -2.84 -0.96 -1.40", "O 2.53 2.76 -1.40", "O -0.48 -4.32 -2.06", "H -3.40 -1.64 -0.99", "H 2.67 -3.23 -1.64"]}, "run_times": ["the ground state of a slab in VASP, in PBEsol and then r²SCAN and then HSE06, with its answer to a field (183 atoms): 5,536 s on 16 vCPUs (AMD EPYC).", "a core hole of a slab in VASP, in PBEsol and then r²SCAN and then HSE06, 2 runs (183 atoms): 2,798 to 3,222 s each on 16 vCPUs (AMD EPYC, Intel Xeon)."]}